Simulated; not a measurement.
{"formula": "Ba2Au3In6", "space_group": "P-62m", "property": "electric field gradients and quadrupole couplings", "method": {"name": "r²SCAN", "program": "dft", "known_error": "These runs use's own PAW data, which differ from the ground state's."}, "notes": ["The gradients are for atoms at rest. Vzz is the tensor's principal value of largest size. A coupling is the size of eQVzz/h, for the isotope's tabulated quadrupole moment Q (Stone, IAEA, INDC(NDS)-0833, 2021). A site's number counts its element's sites in the structure's order.", "Spin–orbit coupling is left out, which can move the gradients at and beside Au and In. In our tests it moved some heavy elements' by next to nothing, and Bi's in Bi₂Se₃ by over half.", "At Ba, In1 and In2, a coarser mesh of k-points may change the gradient by up to a quarter, or by 0.04 × 10²¹ V/m² where it is small."], "caution": "Some of these results are doubtful; see the notes after them.", "values": {"sites": {"Ba": {"Vzz_1e21_V_per_m2": -2.4, "asymmetry": 0.0, "isotope": "137Ba", "quadrupole_coupling_size_MHz": 13.7, "highest_NQR_line_MHz": 6.84}, "Au": {"Vzz_1e21_V_per_m2": -8.06, "asymmetry": 0.89, "Vzz_axis": "at right angles to c (towards a neighbouring In)", "isotope": "197Au", "quadrupole_coupling_size_MHz": 107, "highest_NQR_line_MHz": 59.9}, "In1": {"Vzz_1e21_V_per_m2": -6.17, "asymmetry": 0.93, "isotope": "115In", "quadrupole_coupling_size_MHz": 115, "highest_NQR_line_MHz": 17.8}, "In2": {"Vzz_1e21_V_per_m2": 12.2, "asymmetry": 0.19, "isotope": "115In", "quadrupole_coupling_size_MHz": 227, "highest_NQR_line_MHz": 37.7}}}, "structure": {"cell": {"a": 8.641, "c": 4.651}, "sites": [["Ba", "2c", "1/3", "2/3", 0], ["Au", "3g", 0.3709, 0, 0.5], ["In", "3f", 0.1972, 0, 0], ["In", "3g", 0.6939, 0, 0.5]], "relaxed_in": "r²SCAN", "starting_structure": "a calculated one from the Alexandria database"}, "ground_state": {"method": "r²SCAN", "program": "dft", "energy_above_hull_meV_per_atom": 39, "magnetic_order": "none"}, "notes_on_the_results": {"notes": ["At Au, a coarser mesh of k-points changes the gradient by 12%.", "By Löwdin's projections in the DFT code, Au's d orbitals hold 9.64 electrons, and dxy + dx²−y² − (dxz + dyz)/2 − dz² is 0.00, with z along the axis of Vzz. These counts move charge from anions to cations, so they compare only between sites with like neighbours, and to about 0.03 electron. A positive imbalance makes Vzz more positive, but uneven p orbitals, which aren't counted, often outweigh it.", "The gradient at Au is less sure than the known error says. Those of linear gold(I) were 11 to 38% too small, and those of square-planar gold(III) up to 1.9 mm/s off, most of all where the measured one is near zero.", "Where the asymmetry is near 1, Vzz's sign and axis say little."]}, "run_times": {"this_property": ["r²SCAN single point with electric field gradients (11 atoms, 896 k-points): 57 s on 4 vCPUs (Intel Xeon).", "r²SCAN single point with electric field gradients on a coarser k-mesh as a check (11 atoms, 396 k-points): 41 s on 4 vCPUs (Intel Xeon).", "r²SCAN single point (11 atoms, 396 k-points): 57 s on 4 vCPUs (AMD EPYC).", "Together these used 10 vCPU-minutes."]}}